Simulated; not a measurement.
{"formula": "FeRh4CuIn2", "space_group": "P4/mmm", "property": "electric field gradients and quadrupole couplings", "method": {"name": "r²SCAN", "program": "dft", "known_error": "In our tests on 74 crystals, none a known magnet or with a U, 83 quadrupole couplings lay typically 10% from the measured ones, but small ones can be far off, and in four salts with nearly degenerate d orbitals Fe's Mössbauer splittings were mostly 1.6 to 3 times too large."}, "notes": ["The gradients are for atoms at rest. Vzz is the tensor's principal value of largest size. A coupling is the size of eQVzz/h, for the isotope's tabulated quadrupole moment Q (Stone, IAEA, INDC(NDS)-0833, 2021). A site's number counts its element's sites in the structure's order.", "Spin–orbit coupling is left out, which can move the gradients at and beside In. In our tests it moved some heavy elements' by next to nothing, and Bi's in Bi₂Se₃ by over half.", "The gradients are those of the magnetic state, whose order, uneven filling of the orbitals or slight distortion can give a site a gradient or an asymmetry that the structure's symmetry forbids. Where it makes a site's atoms differ, the largest is given. An NQR line leaves out the hyperfine field of that order, which would split it.", "The remaining notes are on the crystal's structure and ground state.", "r²SCAN puts the magnetic metals Cr, Fe and Co too low in energy beside many of their compounds, so one that has been made can seem unstable, most of all where that element is among its competing phases.", "r²SCAN can give a metal moments that are too large, or that the real one lacks, and can choose the wrong order."], "caution": "Some of these results are doubtful; see the notes after them.", "structure": {"cell": {"a": 4.365, "c": 6.199}, "sites": [["Fe", "1a", 0, 0, 0], ["Rh", "4i", 0, 0.5, 0.2475], ["Cu", "1d", 0.5, 0.5, 0.5], ["In", "1b", 0, 0, 0.5], ["In", "1c", 0.5, 0.5, 0]], "relaxed_in": "r²SCAN", "starting_structure": "a calculated one from the Open Quantum Materials Database"}, "values": {"sites": {"Fe": {"Vzz_1e21_V_per_m2": -0.66, "asymmetry": 0.0}, "Rh": {"Vzz_1e21_V_per_m2": -1.76, "asymmetry": 0.76}, "Cu": {"Vzz_1e21_V_per_m2": 0.0}, "In1": {"Vzz_1e21_V_per_m2": -0.69, "asymmetry": 0.0, "isotope": "115In", "quadrupole_coupling_size_MHz": 12.8, "highest_NQR_line_MHz": 2.14}, "In2": {"Vzz_1e21_V_per_m2": 0.41, "asymmetry": 0.0, "isotope": "115In", "quadrupole_coupling_size_MHz": 7.73, "highest_NQR_line_MHz": 1.29}}}, "ground_state": {"method": "r²SCAN", "program": "dft", "energy_above_hull_meV_per_atom": 24, "magnetic_order": "ferromagnetic"}, "notes_on_the_results": {"notes": ["At Cu, Vzz is under 0.005 in size, and is counted as zero.", "At Fe, Rh, In1 and In2, a coarser mesh of k-points may change the gradient by up to a quarter, or by 0.04 × 10²¹ V/m² where it is small."]}, "run_times": {"this_property": ["r²SCAN single point with electric field gradients, 2 runs (8 atoms, spin-polarised): 43 s (1,694 k-points) and 66 s (3,380 k-points) on 16 vCPUs (AMD EPYC)."]}}